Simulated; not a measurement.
{"formula": "MnHfTe4", "space_group": "P2/m", "property": "plasma frequency and Fermi velocity", "method": {"name": "r²SCAN+rVV10", "program": "The DFT code and BoltzTraP2 26.3.1", "known_error": "In our tests on 28 metals, its plasma frequencies missed the measured ones by 13% in the median and were mostly too high, most of all in the magnets Fe and FeSn, at 1.7 and 2.6 times the measured."}, "notes": ["BoltzTraP2 interpolated the bands from 850 irreducible k-points. The sums over the Fermi surface are at 300 K, without spin–orbit coupling. The plasma frequency is Drude's, unscreened. All electrons are taken to have one mean free path λ, which isn't calculated. Correlations that make electrons heavier are left out.", "These are the figures of the magnetic order that is given, and can change much with that order.", "The remaining notes are on the crystal's structure and ground state.", "r²SCAN+rVV10 can give a metal moments that are too large, or that the real one lacks, and can choose the wrong order."], "values": {"plasma_frequency_eV": 2.91, "rms_fermi_velocity_1e5_m_per_s": 4.54, "resistivity_times_mean_free_path_1e-16_ohm_m2": 29.2, "lowest_plasma_frequency_eV": 2.28, "highest_plasma_frequency_eV": 3.32, "resistivity_times_mean_free_path_along_best_axis_1e-16_ohm_m2": 22.2, "resistivity_times_mean_free_path_along_worst_axis_1e-16_ohm_m2": 46.7, "spin_polarisation_of_current_percent": 45}, "structure": {"cell": {"a": 6.734, "b": 3.945, "c": 6.532, "beta": 91.16}, "sites": [["Mn", "1a", 0, 0, 0], ["Hf", "1e", 0.5, 0.5, 0], ["Te", "2m", 0.3232, 0, 0.7347], ["Te", "2n", 0.1565, 0.5, 0.2463]], "relaxed_in": "r²SCAN+rVV10", "starting_structure": "a calculated one from the Alexandria database"}, "ground_state": {"method": "r²SCAN+rVV10", "program": "dft", "energy_above_hull_meV_per_atom": 50, "magnetic_order": "ferromagnetic"}, "notes_on_the_results": {"notes": ["The plasma frequency is 3.32 eV at 11° from a, 3.03 along b and 2.28 at 11° from the normal to the ab plane, with a root mean square of 2.91.", "The resistivity times λ is 22.2 × 10⁻¹⁶ Ω m² at 8° from a, 27.5 along b and 46.7 at 8° from the normal to the ab plane, with a harmonic mean of 29.2.", "The mean plasma frequency is 2.48 eV for the majority spin and 1.52 eV for the minority spin, which add in squares. In these sums the two spins have 0.38 and 0.08 states per eV and atom, with root-mean-square velocities of 4.23 and 5.84 × 10⁵ m/s. With one relaxation time, the current's spin polarisation is 45%, in favour of the majority spin."]}, "run_times": {"this_property": ["r²SCAN+rVV10 single point with band energies, 5 runs (6 atoms, 512 k-points, spin-polarised): from 21 s (bands at 117 k-points) to 44 s (bands at 850 k-points) on 16 vCPUs (AMD EPYC), summing to 2.6 min.", "BoltzTraP2, band interpolation and Boltzmann transport, 3 runs (6 atoms, 8 bands): from 5 s (117 irreducible k-points) to 8 s (850 irreducible k-points) on 4 vCPUs (Intel Xeon), summing to 18 s.", "Together these used 43 vCPU-minutes."]}}